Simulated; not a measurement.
{"formula": "Bi2SeS2", "space_group": "Immm", "property": "Seebeck coefficient against doping and temperature", "of": {"carriers": "holes"}, "method": {"name": "Boltzmann equation at a constant relaxation time, on r²SCAN's bands with spin–orbit coupling and without rVV10", "program": "The DFT code and BoltzTraP2 26.3.1", "known_error": "In our tests on 18 doped crystals with gaps under 1 eV in r²SCAN, it missed 76 measured coefficients by 24 μV/K in the median, and nine in ten by under 100."}, "notes": ["BoltzTraP2 interpolated the bands from 585 k-points that symmetry leaves distinct, and misses further points near the edges by about 1 meV.", "Each mass is that of one parabolic band with as many holes and the same conductivity or Seebeck coefficient. Those are of the holes alone, and count the undoped crystal's own among them.", "The values without an axis are for grains of all orientations side by side.", "While one sign of carrier conducts, the coefficient depends on how the relaxation time changes with energy, and not on its length. The second set of values has scattering in proportion to the density of states, which in doped crystals missed measurements by more, nearly always falling short, and sometimes had the wrong sign.", "Doping only moves the Fermi level in the static crystal's bands, which is crude at 10²¹ per cm³. Phonon drag and polarons are left out, and whether the crystal can be so doped or so heated isn't calculated.", "The remaining notes are on the crystal's structure and ground state.", "The ground state's two gaps alone don't show whether spin–orbit coupling has inverted the bands.", "Without spin–orbit coupling, the gap in r²SCAN+rVV10 of a compound of Pb, Bi or Po can be far wider than the real one, as it is in PbTe and Bi₂Te₃.", "With spin–orbit coupling a gap in r²SCAN+rVV10 is usually too narrow, unless the bands are inverted, so it needn't be nearer the real one than the gap without."], "caution": "Some of these results are doubtful; see the notes after them.", "structure": {"cell": {"a": 4.083, "b": 5.559, "c": 12.976}, "sites": [["Bi", "4i", 0, 0, 0.1607], ["Se", "2b", 0, 0.5, 0.5], ["S", "4j", 0.5, 0, 0.3082]], "relaxed_in": "r²SCAN+rVV10", "starting_structure": "a calculated one from the Alexandria database"}, "values": {"net_doping_per_cm3": [1e+18, 1e+19, 1e+20, 1e+21], "seebeck_coefficient_microvolt_per_K": {"300 K": [444, 259, 118, 43], "600 K": [67, 344, 210, 76], "900 K": [-57, 50, 246, 104]}, "seebeck_coefficient_with_scattering_by_density_of_states_microvolt_per_K": {"300 K": [334, 152, 35, 16], "600 K": [-72, 210, 102, 16], "900 K": [-138, -80, 124, 29]}, "seebeck_coefficient_by_axis_microvolt_per_K": {"a": {"300 K": [456, 270, 130, 69], "600 K": [-170, 312, 240, 110], "900 K": [-209, -120, 257, 145]}, "b": {"300 K": [440, 255, 117, 39], "600 K": [174, 355, 206, 67], "900 K": [53, 150, 247, 91]}, "c": {"300 K": [463, 275, 119, 29], "600 K": [-81, 313, 201, 75], "900 K": [-179, -86, 225, 117]}}, "conductivity_over_relaxation_time_1e18_per_ohm_m_s": {"300 K": [0.13, 1.2, 9.4, 48], "600 K": [0.36, 0.87, 7.2, 43], "900 K": [1.9, 1.9, 5.6, 37]}, "conductivity_over_relaxation_time_by_axis_1e18_per_ohm_m_s": {"a": {"300 K": [0.042, 0.4, 3.3, 24], "600 K": [0.22, 0.35, 2.8, 23], "900 K": [1.6, 1.4, 2.7, 21]}, "b": {"300 K": [0.31, 2.9, 22, 110], "600 K": [0.69, 2.0, 16, 94], "900 K": [3.2, 3.5, 12, 77]}, "c": {"300 K": [0.039, 0.39, 3.3, 13], "600 K": [0.15, 0.29, 2.3, 12], "900 K": [0.95, 0.85, 1.8, 11]}}, "undoped_seebeck_coefficient_microvolt_per_K": {"300 K": 8, "600 K": -43, "900 K": -69}, "undoped_seebeck_coefficient_with_scattering_by_density_of_states_microvolt_per_K": {"300 K": -133, "600 K": -144, "900 K": -143}, "undoped_seebeck_coefficient_by_axis_microvolt_per_K": {"a": {"300 K": -262, "600 K": -263, "900 K": -217}, "b": {"300 K": 89, "600 K": 75, "900 K": 41}, "c": {"300 K": -127, "600 K": -184, "900 K": -187}}, "undoped_conductivity_over_relaxation_time_1e18_per_ohm_m_s": {"300 K": 0.005, "600 K": 0.36, "900 K": 1.9}, "undoped_conductivity_over_relaxation_time_by_axis_1e18_per_ohm_m_s": {"a": {"300 K": 0.0024, "600 K": 0.25, "900 K": 1.6}, "b": {"300 K": 0.011, "600 K": 0.66, "900 K": 3.2}, "c": {"300 K": 0.0018, "600 K": 0.16, "900 K": 0.97}}, "undoped_carriers_of_each_sign_per_cm3": {"300 K": 1.8e+16, "600 K": 1.8e+18, "900 K": 1.3e+19}, "fermi_level_below_the_valence_band_top_eV": {"300 K": [-0.06, 0.0, 0.09, 0.25], "600 K": [-0.16, -0.09, 0.04, 0.23], "900 K": [-0.19, -0.17, -0.03, 0.2]}, "conductivity_mass_in_electron_masses": {"300 K": [0.22, 0.23, 0.3, 0.58], "600 K": [0.34, 0.35, 0.39, 0.65], "900 K": [0.49, 0.49, 0.52, 0.77]}, "seebeck_mass_in_electron_masses": {"300 K": [0.69, 0.73, 0.96, 1.4], "600 K": [1.0, 1.0, 1.1, 1.3], "900 K": [1.2, 1.2, 1.2, 1.3]}, "highest_power_factor_over_relaxation_time_1e10_W_per_m_K2_s": {"300 K": 14, "600 K": 36, "900 K": 50}, "doping_at_that_power_factor_per_cm3": {"300 K": 3e+20, "600 K": 3e+20, "900 K": 4e+20}, "seebeck_coefficient_at_that_power_factor_microvolt_per_K": {"300 K": 77, "600 K": 143, "900 K": 165}, "with_a_coefficient_of_at_least_100_microvolt_per_K": {"highest_power_factor_over_relaxation_time_1e10_W_per_m_K2_s": {"300 K": 13}, "doping_at_that_power_factor_per_cm3": {"300 K": 2e+20}, "seebeck_coefficient_at_that_power_factor_microvolt_per_K": {"300 K": 101}}, "gap_of_these_bands_eV": 0.32}, "ground_state": {"method": "r²SCAN+rVV10", "program": "dft", "energy_above_hull_meV_per_atom": 81, "magnetic_order": "none"}, "notes_on_the_results": {"notes": ["The undoped crystal's own electrons and holes change the coefficient by 10 μV/K or more up to 10¹⁹ per cm³ at 600 K and up to 10²⁰ at 900 K, and the second set's often at heavier doping and lower temperature too. Those values, of which some even have their sign reversed, hang on the gap, and on giving electrons and holes the same relaxation time. r²SCAN usually makes a gap too narrow. HSE06 gives these bands a gap of 0.41 eV.", "The bands have a gap of 0.32 eV, against a gap of 1.06 eV without spin–orbit coupling.", "Within 0.3 eV of their top, the valence bands have maxima at a point near k = (0, 0.56, 0) (2 valleys) and at the zone-boundary point k = (0.5, 0.5, 0) (2 valleys, 0.04 eV lower). Here k is in the reciprocal axes of the conventional cell. Valleys with a barrier of under 15 meV between them count as one.", "The undoped values hang on the gap, and the coefficient above all on the assumption that electrons and holes have the same relaxation time. At 300 K the two sets disagree even in its sign, so the bands alone don't settle it. At 300 K they hold only for a perfect crystal, since a real one's defects can outnumber so few carriers.", "The highest power factor is sought among the dopings of 10¹⁷ to 10²¹ per cm³ that give the coefficient the carriers' own sign, and leave the Fermi level within 0.5 eV of the gap. At 300 K its coefficient is under 100 μV/K in size, so the carriers' own conduction of heat would leave a poor thermoelectric.", "The remaining notes are on the crystal's structure and ground state.", "Another structure of this formula, one built by analogy with a form of Bi₂Te₂Se, in space group R-3m, lies 39 meV per atom below the crystal."]}, "run_times": {"this_property": ["r²SCAN single point, 2 runs (5 atoms): 6 s (64 k-points) and 9 s (243 k-points) on 4 vCPUs (AMD EPYC).", "r²SCAN single point with band energies, 5 runs (5 atoms, 64 k-points): from 6 s (bands at 17 k-points) to 9 s (bands at 98 k-points) on 4 vCPUs (AMD EPYC), summing to 36 s.", "r²SCAN+SOC single point with band energies, 4 runs (5 atoms, 64 k-points): from 7 s (bands at 50 k-points) to 18 s (bands at 246 k-points) on 16 vCPUs (AMD EPYC), summing to 53 s.", "BoltzTraP2, band interpolation and Boltzmann transport (5 atoms, 5 bands, 585 irreducible k-points): 19 s on 4 vCPUs (Intel Xeon).", "BoltzTraP2, band interpolation and search for valleys (5 atoms, 5 bands, 585 irreducible k-points): 16 s on 4 vCPUs (Intel Xeon).", "Together these used 20 vCPU-minutes."]}}